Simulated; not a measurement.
{"formula": "Sr2CaPd4Sn3", "space_group": "P-4m2", "property": "relaxed structure and formation energy", "method": {"name": "r²SCAN", "program": "dft", "known_error": "On alloys and other crystals with few anions or none in our tests, it missed measured formation enthalpies by 0.05 eV per atom and volumes by 1.5% on average. Its competing phases and elements may have used any of our builds. Put on one zero, their energies agreed within 0.13 meV per atom in nine of ten, but about one magnetic run in fifty ended in another state."}, "notes": ["A learned potential took the relaxation's first steps, and DFT finished it. No distortion of lower symmetry was looked for, except any that an order of spins or orbitals brings, so the crystal may be unstable against one.", "The values with spin–orbit coupling rest on a further run, with no atom moved. All the others leave it out.", "The hull is built from a list of measured and predicted phases of these elements, in the same method. Most of those were relaxed by a learned potential and then loosely by DFT, which in a few left the potential's cell as it was.", "In our tests the cohesive energies of 22 transition metals missed by 0.4 eV per atom on average, and a compound carries its elements' errors in proportion.", "The states at the Fermi level are averaged over about 0.1 eV.", "A label such as Pd1 counts that element's sites, in the structure's order.", "Our list of phases has no other structure of this formula, so none was compared.", "r²SCAN puts grey tin, the reference for Sn, about 0.1 eV per atom too far below white tin, the metal (against the real difference in Mehl et al., arXiv:2010.07168). So a metal's formation energy can be about 0.1 eV too high for each Sn atom, as our fit to measured intermetallics also finds, with a wide scatter. That changes its energy above the hull only where elemental Sn is a competing phase."], "structure": {"cell": {"a": 4.655, "c": 11.114}, "sites": [["Sr", "2g", 0, 0.5, 0.2699], ["Ca", "1a", 0, 0, 0], ["Pd", "1c", 0.5, 0.5, 0.5], ["Pd", "1d", 0, 0, 0.5], ["Pd", "2g", 0, 0.5, 0.8567], ["Sn", "1b", 0.5, 0.5, 0], ["Sn", "2g", 0, 0.5, 0.6192]], "relaxed_in": "r²SCAN", "before_relaxation": {"source": "a calculated one from the Alexandria database", "space_group": "P-4m2", "cell": {"a": 4.681, "c": 11.24}, "sites": [["Sr", "2g", 0, 0.5, 0.2702], ["Ca", "1a", 0, 0, 0], ["Pd", "1c", 0.5, 0.5, 0.5], ["Pd", "1d", 0, 0, 0.5], ["Pd", "2g", 0, 0.5, 0.8559], ["Sn", "1b", 0.5, 0.5, 0], ["Sn", "2g", 0, 0.5, 0.6189]]}}, "values": {"formation_energy_eV_per_atom": -0.765, "energy_above_hull_meV_per_atom": 28, "cohesive_energy_eV_per_atom": 3.95, "band_gap_eV": 0.0, "states_at_fermi_level_per_eV_per_atom": 0.56, "unenhanced_sommerfeld_coefficient_mJ_per_K2_per_mol_of_atoms": 1.32, "density_g_per_cm3": 6.88, "volume_Å3_per_atom": 24.08, "magnetic_order": "none", "formation_energy_with_spin_orbit_eV_per_atom": -0.761, "band_gap_with_spin_orbit_eV": 0.0, "states_at_fermi_level_with_spin_orbit_per_eV_per_atom": 0.56, "dimensions_of_bonding": 3, "is_polar": false, "nearest_neighbours_Å": {"Pd–Sn": 2.64, "Ca–Pd": 2.82, "Sr–Pd": 3.46}, "neighbours": {"Sr": "8 Pd (4 at 3.46 and 4 at 3.58 Å), 7 Sn (4 at 3.51, 2 at 3.80 and 1 at 3.88 Å) and 2 Ca at 3.80 Å", "Ca": "4 Pd at 2.82 Å, 4 Sn at 3.29 Å and 4 Sr at 3.80 Å [distorted cuboctahedron]", "Pd1 and Pd2": "4 Sn at 2.68 Å, 4 Pd at 3.29 Å and 4 Sr at 3.46 Å", "Pd3": "3 Sn (1 at 2.64 and 2 at 2.82 Å), 2 Ca at 2.82 Å and 4 Sr at 3.58 Å", "Sn1": "4 Pd at 2.82 Å, 4 Ca at 3.29 Å and 4 Sr at 3.80 Å [distorted cuboctahedron]", "Sn2": "5 Pd (1 at 2.64 and 4 at 2.68 Å) and 4 Sr at 3.51 Å [1 more Sr at 3.88 Å]"}, "lowest_mixture_of_other_formulas": [{"formula": "SrPd2Sn", "space_group": "Pnma", "share_of_atoms": 0.4, "formation_energy_eV_per_atom": -0.744, "structure_is_from": "Alexandria"}, {"formula": "CaPdSn", "space_group": "Pnma", "share_of_atoms": 0.3, "formation_energy_eV_per_atom": -0.843, "structure_is_from": "the Materials Project"}, {"formula": "SrPdSn", "space_group": "P2_1/c", "share_of_atoms": 0.3, "formation_energy_eV_per_atom": -0.808, "structure_is_from": "Alexandria"}], "energy_above_that_mixture_meV_per_atom": 28}, "notes_on_the_results": {"notes": ["The formation energy is relative to fcc Sr (ferromagnetic in r²SCAN, unlike the real metal; the moments lower that metal by about 8 meV per Sr atom), fcc Ca, fcc Pd (ferromagnetic in r²SCAN, unlike the real metal; the moments lower that metal by about 10 meV per Pd atom) and grey Sn.", "No lower state came from starting with parallel or opposed spins."]}, "run_times": {"relaxation_and_ground_state": ["The learned potential PET-MAD, first guess at the structure, which DFT may not use (10 atoms): 10 s on 4 vCPUs (AMD EPYC).", "r²SCAN single point, 11 runs: from 14 s (10 atoms, 128 k-points, light settings) to 44 s (20 atoms, 64 k-points, spin-polarised, light settings) on 4 vCPUs (AMD EPYC), summing to 5.2 min.", "r²SCAN single point (20 atoms, 64 k-points, spin-polarised, light settings): 20 s on 16 vCPUs (AMD EPYC).", "r²SCAN relaxation (10 atoms, 192 k-points, 5 steps): 17 s on 16 vCPUs (AMD EPYC).", "r²SCAN single point with band energies (10 atoms, 196 k-points, bands at 101 k-points): 17 s on 16 vCPUs (AMD EPYC).", "r²SCAN single point with density of states (10 atoms, 147 k-points, 1,176-point k-mesh for the density of states): 18 s on 16 vCPUs (AMD EPYC).", "r²SCAN+SOC single point with density of states (10 atoms, 147 k-points, 1,176-point k-mesh for the density of states): 62 s on 16 vCPUs (AMD EPYC).", "Together these used 57 vCPU-minutes."]}}